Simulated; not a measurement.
{"material": "amorphous Sn₅₂Ga₂₉Mg₁₉ oxide", "nominal_atomic_percent": {"Ga": 10.88, "Mg": 7.13, "O": 62.48, "Sn": 19.51}, "how_its_cells_were_made": "The learned potential PET-MAD-S 1.6 cooled 6 melts of about 99 atoms (starting temperature 3200 to 3800 K) at 71 to 83 K/ps, with its pressure corrected to DFT's, to 45% of their starting temperature, and then to 300 K in a few ps. VASP, in r²SCAN+rVV10 without spin, then relaxed each glass's atoms and volume at 0 K. Springs kept the hot anions from pairing. So fast a quench leaves more disorder than a real glass has, and the composition may really crystallise or unmix.", "cell": "Number 4 of 6. One cell's values scatter about the glass's.", "atoms_in_the_cell": {"Ga": 12, "Mg": 7, "O": 65, "Sn": 20}, "structure": {"method": "A learned potential's quench, last relaxed in r²SCAN+rVV10 by our DFT code.", "cubic_cell_side_angstrom": 10.741, "positions_angstrom": {"Ga": [[8.38, 10.42, 7.83], [8.79, 4.21, 7.17], [2.87, 2.34, 6.93], [8.12, 7.07, 8.83], [6.23, 1.92, 7.73], [1.85, 10.1, 8.13], [7.05, 10.33, 2.49], [7.0, 8.31, 5.98], [8.41, 3.71, 2.3], [5.79, 6.31, 3.56], [5.93, 5.63, 6.72], [2.66, 6.04, 3.83]], "Mg": [[0.04, 3.07, 3.65], [10.55, 1.88, 8.0], [3.01, 8.31, 10.15], [10.24, 7.94, 6.67], [10.64, 5.68, 9.27], [2.99, 3.19, 3.74], [8.75, 6.05, 4.35]], "O": [[7.99, 8.77, 9.78], [9.77, 4.92, 2.85], [8.78, 3.13, 4.29], [10.18, 10.48, 0.99], [4.79, 2.55, 4.12], [3.54, 0.16, 9.13], [1.4, 4.52, 4.22], [7.16, 5.01, 3.13], [3.37, 6.28, 10.06], [0.75, 9.44, 6.6], [7.02, 7.02, 7.36], [7.12, 7.33, 4.47], [9.9, 2.51, 1.77], [3.91, 4.9, 2.97], [1.25, 9.26, 9.64], [1.51, 1.05, 7.4], [3.42, 0.08, 3.22], [5.79, 10.14, 3.93], [1.72, 1.25, 0.1], [9.97, 7.55, 8.68], [2.61, 1.71, 5.13], [9.54, 0.13, 9.23], [3.16, 8.74, 7.97], [9.13, 1.06, 6.91], [5.64, 9.69, 1.37], [5.42, 4.62, 8.26], [5.58, 2.21, 9.62], [8.72, 5.21, 8.76], [5.23, 7.04, 1.79], [9.95, 6.08, 6.03], [2.0, 6.84, 5.39], [0.27, 5.07, 0.36], [7.92, 8.71, 1.92], [5.39, 9.06, 6.48], [10.12, 7.47, 3.53], [10.51, 3.59, 6.98], [5.29, 5.18, 5.02], [0.85, 10.03, 3.31], [6.65, 0.13, 8.2], [4.29, 1.49, 1.18], [7.43, 0.66, 0.84], [2.78, 3.75, 0.41], [4.59, 1.47, 6.89], [10.36, 7.89, 0.93], [1.42, 5.75, 8.08], [1.61, 2.32, 2.51], [8.58, 10.57, 3.6], [6.8, 1.73, 5.63], [6.99, 2.42, 2.72], [2.1, 6.51, 2.11], [4.12, 7.6, 4.07], [7.14, 6.35, 10.32], [7.64, 3.01, 8.23], [10.7, 1.42, 4.75], [8.55, 9.1, 6.56], [2.91, 3.12, 8.68], [10.4, 2.59, 9.86], [2.8, 9.23, 1.24], [5.1, 8.45, 9.82], [3.17, 9.97, 5.56], [2.82, 4.17, 6.46], [5.49, 4.27, 0.52], [4.27, 6.52, 7.11], [7.47, 4.65, 6.0], [7.88, 3.29, 0.36]], "Sn": [[3.85, 5.37, 1.03], [6.56, 8.11, 0.45], [3.51, 8.04, 6.08], [10.09, 9.08, 10.1], [4.26, 9.07, 2.65], [3.56, 1.93, 10.13], [0.89, 3.14, 0.68], [0.13, 6.29, 1.97], [1.33, 0.1, 5.25], [9.17, 1.4, 0.2], [1.97, 0.31, 1.87], [6.89, 4.39, 9.68], [8.72, 1.28, 5.0], [9.82, 9.2, 2.6], [0.98, 5.09, 6.17], [4.57, 0.74, 4.9], [6.51, 3.52, 4.49], [6.08, 2.25, 0.96], [3.34, 5.14, 8.32], [4.99, 9.75, 8.36]]}}, "density": {"method": "The volume that VASP's r²SCAN+rVV10 gave after the learned potential's quench.", "known_error": "It was 4% from the measured density (root mean square) in 45 oxide glasses and dense films.", "g_per_cm3": 5.92}, "thermal_conductivity": {"method": "Calculated by the harmonic theory of Allen and Feldman, in r²SCAN+rVV10 without spin, by our plane-wave PAW DFT code. That relaxed the cell's atoms again at its volume, to 0.003 eV/Å, and found its force constants by perturbation theory, at 500 eV and Γ. They were interpolated to 4×4×4 wavevectors, with the long-ranged forces of the Born charges. A mode's diffusivity sums its couplings to the others by the heat flux, and we gave that sum's delta function a Gaussian's standard deviation of 1.1 meV, which is four spacings of the lower half of the modes. The modes have Bose–Einstein statistics, and the structure is frozen at every temperature. Anharmonicity, the long free paths of sound waves, any electrons' heat and a film's interfaces are left out.", "known_error": "It usually reads low, and it failed its check on films. For about 55 bulk oxide glasses at room temperature, it gave a median 0.8 of the measured value, and 0.65 to 1.1 for eight in ten. About a quarter of those were measured as diffusivities, which we multiplied by our own heat capacities. For 19 oxide and nitride films the median was 0.8 too, but that range was 0.5 to 1.6, and it predicted the changes between one laboratory's films no better than assuming none. In–Zn and In–Ga–Zn oxides read 0.45 to 0.75, and no oxide of Hf or Zr could be checked. Other temperatures are nearly unchecked, and the cold values can be much lower still, as Si₃N₄'s was at 100 K.", "at_300_k_w_per_m_k": 0.884, "along_x_y_and_z_at_300_k_w_per_m_k": [0.894, 0.891, 0.868], "by_temperature_w_per_m_k": {"100 K": 0.446, "150 K": 0.618, "200 K": 0.74, "250 K": 0.825, "300 K": 0.884, "400 K": 0.958, "500 K": 0.998, "600 K": 1.02}}, "dielectric_response": {"method": "Perturbation theory in r²SCAN+rVV10 by our DFT code, on a shifted 2×2×2 mesh, with the ions' part from the harmonic modes at Γ. One soft mode can dominate that part in a cell.", "known_error": "These weren't themselves checked against measurements. In 356 oxide cells both constants were a median 2% above those of a method in VASP, whose static constant erred by about 25% against measured oxides. That one was 1.6 to 1.8 times too high for five of nine films with much La or Zr, and only 0.4 to 0.6 of the four highest measured constants, those of Nb₂O₅, SrTa₂O₆, LaLuO₃ and a bismuth borate.", "electronic_dielectric_constant": 3.95, "static_dielectric_constant": 13.7, "mean_born_charges_e": {"Ga": 3.01, "Mg": 2.22, "O": -2.03, "Sn": 4.03}}, "run_times": ["r²SCAN+rVV10 relaxation, perturbation theory with a field and Allen–Feldman sums in our DFT code (104 atoms): 784 s on 16 vCPUs (AMD EPYC)."]}